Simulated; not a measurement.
{"fragment": "CHC", "formula": "C2H", "covered_by": "Si*, 16 in the cell, or 13.7 a nm²", "face": "CoSi(100)", "about": "Part of a network of reactions for the thermal atomic layer deposition of CoSi on itself. The slab was cut from the crystal at rev-vdW-DF2's lattice (a = 4.419 Å), and is 7.5 Å thick, with its lowest 50% of atoms held and Co and Si outermost. In rev-vdW-DF2 it had the lowest surface energy, by only 1 to 3%, of 29 endings of 6 low-index faces that aren't polar, each in its smallest cell, at chemical potentials midway between those of the film's equilibria with its two neighbouring solids. In rev-vdW-DF2's tests of this slab with Cl, CO and an adatom, a finer k-mesh than the energies' moved an energy of adsorption by up to 0.008 eV (0.5%), a wider cell (where the site was the same) by 0.005 eV (0.3%), and more held layers by 0.01 eV (0.7%), where the percentages are of those energies' mean size. The clean slab has no moment in rev-vdW-DF2, but r²SCAN+rVV10 has a magnetic state that is 20 meV an atom lower, which isn't used.", "method": "Plane-wave PAW DFT in our DFT code. rev-vdW-DF2 made the structures and vibrations, from starts that learned potentials proposed, and r²SCAN+rVV10, optB88-vdW and RPBE are single points on those structures. optB88-vdW is close kin to rev-vdW-DF2, so their agreement shows little. RPBE has no dispersion, so it binds large fragments too weakly, to the slab and to each other. A star marks what is adsorbed. Energies are electronic, with no zero-point energy unless they say so. PET-MAD ran with D3 dispersion. The slab is Co48Si48, with its lowest 48 atoms held, in a cell of 1.17 nm² by 25 Å, with a dipole correction. Its k-mesh is 2×2 shifted for structures and 3×3 for energies, which are extrapolated from a Gaussian smearing of 0.2 eV. Each energy had a search for lower electronic states. rev-vdW-DF2's also tested for a magnet, and the other methods have spin only where it found one. In a bond or a structure the slab's atoms are marked (s) and the layer's (l), and z is from the slab's highest atom under the layer alone. Atoms count as bonded within 1.22 times the sum of their covalent radii plus 0.1 Å, and hollows of different stacking aren't told apart. Wavenumbers are with the slab held still, so by the reduced mass the stretch of a bond to one of its atoms is too low, by up to about half where that atom is much the lighter. The layer is held still too, so the stretch of a heavy atom's bond to one of its light atoms can be several times too low. The layer serves as the surface. Its atoms stay near their places in the lowest arrangement found in which all touch the slab, and none of the slab's moves by over about 1.8 Å. Each energy is taken against that layer alone. Whatever the equation names is added to the whole layer. Whether such a layer would form, or last at a process's temperature, isn't tested here.", "the_layer_alone_in_rev-vdW-DF2": {"copies_by_their_bonds": {"Si to 1 Co and 1 Si": 6, "Si to 2 Co and 1 Si": 3, "Si to 1 Co": 2, "Si to 2 Co and 2 Si": 2, "Si to 1 Si": 2, "Si to 2 Co and 3 Si": 1}, "contacts_of_bonding_length_between_copies": {"Si–Si": 22}}, "known_errors": ["Against 9 binding energies of H, O and small molecules on Ru, Rh and Ir, derived from measurements, the mean absolute error was 0.33 eV (29% of the mean size) in rev-vdW-DF2, 0.49 (43%) in r²SCAN+rVV10, 0.33 (29%) in optB88-vdW and 0.29 (25%) in RPBE. In rev-vdW-DF2, all of them were too strong. RPBE's error is mostly that of NH₃ and two alkanes, which it binds too weakly or not at all. In rev-vdW-DF2, 7 differences between them of over 0.2 eV (0.61 on average) were 25% off, and 100% had the right sign. So rev-vdW-DF2 missed our pass mark (0.2 eV and 25%, with differences under 50% off and 85% right in sign). Trends between faces are barely tested. No measured case had a halogen, a precursor or a large ligand, or was on Mo or a compound.", "That check is of clean faces. Among spectators only two values were checked, water's binding among O on Ru and CO's barrier to burning among O on Rh (with 0.44 of a layer, against the measured 0.5), and the mean absolute error was 0.18 eV (20% of the mean size) in rev-vdW-DF2, 0.33 (37%) in r²SCAN+rVV10, 0.18 (21%) in optB88-vdW and 0.27 (30%) in RPBE. These are too few for a pass.", "A lower arrangement may exist. A fragment that is no step's reactant has seldom had such a start.", "Of 161 random states and tops on covered faces, a search twice as long from another seed found one lower by over 0.1 eV for 29 (18%), by 1.12 eV at most, and only a higher one for 25. It found one for 1 of the 2 that had none.", "In 14 random cases with no spin in the narrower cells, VASP's r²SCAN+rVV10 gave the saddles' heights over their two ends within 0.008 eV of this program's on average (1.0% of their mean size), and 0.04 eV at worst."], "search": "The learned potential PET-MAD relaxed 40 starts, and then 16 changes to the lowest. Another learned potential relaxed the lowest again, with more starts. DFT relaxed 2 of the proposed structures.", "reaction": "2 CH4(g) → CHC* + 3.5 H2(g)", "its_energy_eV": {"covered": {"rev-vdW-DF2": 3.1, "r²SCAN+rVV10": 3.33, "optB88-vdW": 3.02, "RPBE": 3.73, "range": "0.71 eV, 22% of their mean size (0.31 eV without RPBE)", "signs": "agree"}, "clean": {"rev-vdW-DF2": 3.26, "r²SCAN+rVV10": 3.51, "optB88-vdW": 3.22, "RPBE": 3.77}}, "rise_from_the_clean_face_eV": {"rev-vdW-DF2": -0.16, "r²SCAN+rVV10": -0.18, "optB88-vdW": -0.2, "RPBE": -0.04, "range": "0.16 eV, 110% of their mean size (0.04 eV without RPBE)", "signs": "agree"}, "in_rev-vdW-DF2": {"bonded": "C to 2 Si; C to 1 Si", "bonded_on_the_clean_face": "C to 1 Co and 1 Si; C to 1 Co", "bonds_to_the_slab_Å": {"C1–Si(l)": [1.84, 1.88], "C2–Si(l)": [1.88]}, "own_bonds_Å": {"C1–C2": 1.35, "C2–H3": 1.1}, "bader_charge_e": -2.05, "bader_charges_e": {"C1": -1.4, "C2": -0.69, "H3": 0.04}, "work_function_eV": {"the_layer_alone": 4.54, "with_it": 4.49}, "structure_Å": "C1 0.00 0.00 2.42; C2 -0.31 -1.16 3.05; H3 -1.09 -1.25 3.82; Si(l) -0.97 1.45 1.84; Si(l) 1.36 -0.22 1.14; Si(l) 0.17 -2.57 1.89"}, "run_times": ["a search for a fragment's layers with the learned potential PET-MAD (120 atoms): 4,148 s on 16 vCPUs (AMD EPYC).", "anneals by molecular dynamics, and relaxations with a learned potential, and not DFT (112 atoms): 157 s on one shared H100.", "relaxations with a learned potential, and not DFT, 2 runs (112 to 115 atoms): 2 to 17 s each on one shared H100.", "rev-vdW-DF2 relaxation of a slab in our DFT code, 7 runs (112 to 115 atoms): 81 to 132 s each on 16 vCPUs (AMD EPYC, Intel Xeon).", "rev-vdW-DF2 single point on a slab in our DFT code, with a search for lower electronic states, 4 runs (112 to 115 atoms): 29 to 812 s each on 16 vCPUs (AMD EPYC, Intel Xeon).", "a search for a fragment's poses with the learned potential PET-MAD (115 atoms): 295 s on 16 vCPUs (AMD EPYC).", "r²SCAN+rVV10 single point on a slab in our DFT code, with a search for lower electronic states, 2 runs (112 to 115 atoms): 260 to 573 s each on 16 vCPUs (Intel Xeon).", "optB88-vdW single point on a slab in our DFT code, with a search for lower electronic states, 2 runs (112 to 115 atoms): 139 to 200 s each on 16 vCPUs (Intel Xeon).", "RPBE single point on a slab in our DFT code, with a search for lower electronic states, 2 runs (112 to 115 atoms): 44 to 55 s each on 16 vCPUs (AMD EPYC, Intel Xeon).", "rev-vdW-DF2 force constants of an adsorbate by finite differences in our DFT code (115 atoms): 399 s on 16 vCPUs (AMD EPYC)."]}